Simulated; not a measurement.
{"formula": "La2YMg2", "space_group": "Cmmm", "property": "optical response and colour of a metal", "method": {"name": "r²SCAN", "program": "dft", "known_error": "In our tests on 21 metals, its reflectance near 633 nm missed the measured one by 4 percentage points in the median, but by 19 to 28 in copper, TiN and AuAl₂, and in an earlier test by 38 in VN."}, "notes": ["The spectrum is that of independent particles, without local fields or spin–orbit coupling. The free electrons' damping isn't calculated, but taken as 0.1 eV. The transitions between bands are smeared by 0.1 eV, and their lifetimes, which would smooth peaks and dips, are left out.", "A reflectance is a flat surface's at normal incidence, and the colour is that of its mirror reflection in daylight. They and ε are means over polarisations. The film is free-standing and has that mean ε, and the sunlight is AM1.5G. The sphere is far smaller than the wavelength, and a value for a range is a mean over photon energy.", "r²SCAN misplaces the f levels of La, so the transitions from or to them are unreliable.", "The lowest plasmon is taken as the first energy at which ε₁ rises through zero with an ε₂ under 2, or under 5 if that zero is sharp. The strongest peak of energy loss can lie far higher. Over 8 eV ε₁ often grazes zero, so the plasmon can be many eV wide, and another zero could have counted. Its energy hasn't been tested against measurement."], "values": {"unscreened_plasma_energy_of_free_electrons_eV": 3.03, "least_unscreened_plasma_energy_over_polarisations_eV": 2.4, "polarisation_of_plasmon_and_onset": "along a", "lowest_plasmon_eV": 10.74, "interband_onset_eV": null, "reflectance_percent": {"450 nm": 63, "550 nm": 65, "633 nm": 64, "650 nm": 65}, "permittivity_at_633_nm": {"ε1": -10, "ε2": 19}, "interband_ε2": {"0.5 eV": 52, "0.75 eV": 49, "1 eV": 49, "1.25 eV": 44, "1.5 eV": 33, "2 eV": 19, "3 eV": 8.1, "5 eV": 3.4}, "plasmonic_quality_−ε1/ε2_at_633_nm": 0.52, "colour_CIELAB": {"L*": 84, "a*": -1, "b*": 2, "C*": 2}, "sunlight_absorbed_by_an_opaque_piece_percent": 35, "daylight_through_a_10_nm_film_percent": 24, "width_of_hyperbolic_range_eV": 0.0, "absorption_of_a_small_sphere_in_water_um2_per_um3": {"400 to 700 nm": 19, "700 to 1350 nm": 4.0}, "mean_interband_ε2_from_800_to_2500_nm": 46}, "structure": {"cell": {"a": 3.904, "b": 20.605, "c": 3.823}, "sites": [["La", "4i", 0, 0.1873, 0], ["Y", "2a", 0, 0, 0], ["Mg", "4j", 0, 0.414, 0.5]], "relaxed_in": "r²SCAN", "starting_structure": "a calculated one from the Alexandria database"}, "ground_state": {"method": "r²SCAN", "program": "dft", "energy_above_hull_meV_per_atom": 69, "magnetic_order": "none"}, "notes_on_the_results": {"notes": ["The free electrons' plasma energy is 3.03 eV (3.7 along a, 2.4 along b and 2.9 along c). The plasmon is given for light polarised along a, where the crystal conducts best. With the transitions between bands, the lowest plasmon lies at 10.74 eV, where that polarisation's ε₁ rises through zero and ε₂, with the free electrons' part, is 0.26.", "For light polarised along a, the ε₂ of the transitions between bands is already over 1 at 0.3 eV, the lowest energy that is looked at, so no onset is given. A clear window, in which it stays under 1 just above the plasmon, is looked for only where the plasmon lies under 5 eV.", "At 633 nm, by axis, ε is −8.8 + 19i along a, −15 + 21i along b and −6.4 + 18i along c. Depending on the polarisation, it reflects 63% along a, 70% along b and 60% along c, a contrast of 10 points.", "The absorption of a small sphere of it in water has no strong, clear peak between 0.5 and 5 eV, but rises to 136 μm² per μm³ by 5 eV. The sphere's plasmon needs ε₁ near −3.5 and a small ε₂.", "From 0.3 eV, the lowest energy that is looked at, to 1.21 eV, ε₁ is negative for one polarisation and positive for another. But to count as hyperbolic it has to be larger in size than ε₂ in both, and no such range is 0.05 eV wide. Within that stretch it comes nearest at 0.41 eV, where ε is −26 + 79i along a, 19 + 60i along b and 7.3 + 50i along c."]}, "run_times": {"this_property": ["r²SCAN single point with independent-particle optics (5 atoms, 495 k-points, 99 bands, k·p interpolation between the k-points): 1.9 min on 4 vCPUs (Intel Xeon)."]}}